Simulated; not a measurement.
{"formula": "Ni2CrSe6", "space_group": "C2/m", "property": "magnetic ground state among collinear orders", "method": {"name": "r²SCAN+rVV10", "program": "dft", "known_error": "On metals of V to Ni other than oxides and halides in our tests, it told rightly whether a magnet has a net moment or is an antiferromagnet in 82 of 96, made strong magnets' net moments 14% too large on average, and gave moments to 13 of 22 that have no magnetic order. Its competing phases and elements may have used any of our builds. Put on one zero, their energies agreed within 0.13 meV per atom in nine of ten, but about one magnetic run in fifty ended in another state."}, "notes": ["The moments are spins alone, and a site's is that within a sphere whose radius is about 0.4 of its atom's shortest bond.", "A label such as Se2 counts that element's sites, in the structure's order.", "The polarisation is averaged over about 0.1 eV.", "Moments that are too large can reverse the polarisation's sign, as they do in iron.", "In our tests, without rVV10, r²SCAN made most magnetic metals' net moments too large, a few by over half. A weak moment can be several times too large, and even a large one may not be real.", "Without a U, r²SCAN+rVV10 can turn an insulating sulfide or selenide with moments into a metal, as r²SCAN did GaV₄S₈ in our tests, though most such metals had no gap in HSE06 either."], "caution": "Some of these results are doubtful; see the notes after them.", "structure": {"cell": {"a": 11.402, "b": 3.51, "c": 11.39, "beta": 128.36}, "sites": [["Ni", "4i", 0.3325, 0, 0.6661], ["Cr", "2a", 0, 0, 0], ["Se", "4i", 0.1014, 0, 0.4212], ["Se", "4i", 0.2464, 0, 0.2555], ["Se", "4i", 0.4233, 0, 0.0955]], "relaxed_in": "r²SCAN+rVV10", "starting_structure": "a calculated one from the Alexandria database"}, "values": {"magnetic_order": "ferromagnetic", "kind_of_order_is_decided_in_this_method": false, "net_moment_μB_per_formula_unit": 2.62, "magnetisation_T": 0.17, "site_moments_μB": {"Ni": 0.08, "Cr": 2.73, "Se2": -0.07, "Se3": -0.12}, "spin_polarisation_at_fermi_level_percent": 20, "list_of_orders": [{"order": "parallel spins", "energy_meV_per_magnetic_atom": 0}, {"order": "spins opposed in none of the Cr–Cr pairs at 3.51 Å, none at 5.96 Å and all at 9.21 Å", "energy_meV_per_magnetic_atom": 12.9}, {"order": "spins opposed in none of the Cr–Cr pairs at 3.51 Å, all at 5.96 Å and none at 9.21 Å", "energy_meV_per_magnetic_atom": 14.2}, {"order": "spins opposed in half of the Cr–Cr pairs at 3.51 Å, 3/4 at 5.96 Å and 1/4 at 9.21 Å", "energy_meV_per_magnetic_atom": 16.2}, {"order": "spins opposed in all of the Cr–Cr pairs at 3.51 Å, half at 5.96 Å and half at 9.21 Å", "energy_meV_per_magnetic_atom": 33}]}, "ground_state": {"method": "r²SCAN+rVV10", "program": "dft", "energy_above_hull_meV_per_atom": 39}, "notes_on_the_results": {"notes": ["By their coarse meshes of k-points, the list's energies can be several meV off.", "The magnetic order is undecided, since the lowest states are too close to rank with confidence. One of them has opposed spins and no net moment, and the values are for another.", "This is the lowest state found from 17 collinear starts. The list's distances and energies, per Cr, are from rougher runs with fewer k-points, on the structure relaxed from parallel spins. With the two compared states relaxed and with the full k-points, the best other state (spins opposed in half of the pairs at 3.51 Å, 3/4 at 5.96 Å and 1/4 at 9.21 Å) lies 0.7 meV per Cr higher. The list leaves out further states, from +18.8 up."]}}